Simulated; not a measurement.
{"formula": "Ca2BiH", "space_group": "P4/nmm", "property": "refractive index and optical absorption", "method": {"name": "r²SCAN with spin–orbit coupling, by independent particles, with the shift that would give HSE06's gap without the coupling, and without excitons, local fields or phonons", "program": "dft", "known_error": "In our tests it missed 15 measured gaps of compounds of Tl, Pb or Bi by 0.4 eV on average, mostly too low, and eight refractive indices were 4% too high."}, "notes": ["Each transition is smeared by 0.1 eV, which limits how well an onset is placed.", "The remaining notes are on the crystal's structure and ground state.", "Without spin–orbit coupling, the gap in r²SCAN of a compound of Pb, Bi or Po can be far wider than the real one, as it is in PbTe and Bi₂Te₃.", "With spin–orbit coupling a gap in r²SCAN is usually too narrow, so it needn't be nearer the real one than the gap without."], "caution": "Some of these results are doubtful; see the notes after them.", "structure": {"origin_choice": 2, "cell": {"a": 4.656, "c": 8.762}, "sites": [["Ca", "2a", 0.75, 0.25, 0], ["Ca", "2c", 0.25, 0.25, 0.3477], ["Bi", "2c", 0.25, 0.25, 0.7204], ["H", "2c", 0.25, 0.25, 0.0848]], "relaxed_in": "r²SCAN", "starting_structure": "a calculated one, made by putting other elements into a structure from the Materials Project or the Crystallography Open Database and relaxing it with the learned potential PET-OMat"}, "values": {"refractive_index_at_long_wavelengths": 3.04, "electronic_permittivity": 9.24, "refractive_index_at_589_nm": 3.9, "refractive_index_at_589_nm_by_polarisation": {"across c": 3.91, "along c": 3.87}, "birefringence_at_long_wavelengths": 0.042, "birefringence_at_589_nm": 0.041, "abbe_number": null, "onset_of_direct_absorption_at_1_per_μm_eV": 1.5, "onset_above_band_gap_eV": 1.01, "onset_of_direct_absorption_at_10_per_μm_eV": 2.19, "direct_absorption_at_589_nm_per_μm": 7.2, "efficiency_of_an_ideal_solar_cell_0.5_μm_thick_by_direct_absorption_percent": 5.7}, "ground_state": {"method": "r²SCAN", "program": "dft", "energy_above_hull_meV_per_atom": 0, "magnetic_order": "none"}, "notes_on_the_results": {"notes": ["Every transition is moved up by 0.23 eV, which without the coupling would make the least direct gap 1.78 eV, as in HSE06. The coupling narrows r²SCAN's least direct gap by 0.36 eV, to 1.19 eV, which the shift makes 1.42 eV. It narrows r²SCAN's band gap by 0.36 eV, and the same change turns the 0.85 eV in HSE06 into 0.49 eV.", "Some polarisation reaches 1 per μm at 1.47 eV, and at 1.84 eV all of them do, a spread of 0.37 eV. By axis, it is first reached at 1.47 eV across c and 1.84 eV along c.", "Up to 8 eV, the mean ε₂, smoothed by 0.1 eV, has a peak of 16 at 3.2 eV.", "Light of 589 nm lies above the direct gap, so the index there is the real part of a complex one, which we haven't tested and which can change fast with the wavelength. The mean index rises by 0.6267 from 656 to 486 nm, for an Abbe number of 4.6, which doesn't count, since the crystal absorbs at or near those wavelengths.", "Sunlight (AM1.5G) offers 66.8 mA/cm² above the band gap of 0.49 eV, of which a film 500 nm thick on a mirror, with no reflection at its front, absorbs 29.2 by direct transitions. With only the radiative loss of a perfect absorber with that gap, a film's efficiency would be 5.7%. With so indirect a gap a real film also absorbs with a phonon's help, as silicon does, and could be far more efficient.", "Without the coupling, by the same functional and shift, absorption would reach 1 per μm at 1.90 eV, which is 1.05 eV above its band gap of 0.85 eV; the spread between polarisations would be 0.34 eV; at 589 nm the absorption would be 5.0 per μm and the index 3.73; a film's efficiency would be 8.6%."]}, "run_times": {"this_property": ["r²SCAN single point (8 atoms, 75 k-points): 6 s on 4 vCPUs (AMD EPYC).", "HSE06 single point (8 atoms, 72 k-points): 9 s on 16 vCPUs (Intel Xeon).", "r²SCAN+SOC single point with band energies (8 atoms, 72 k-points, with a search for the band edges over many further k-points): 9 s on 16 vCPUs (Intel Xeon).", "r²SCAN+SOC single point with independent-particle optics (8 atoms, 144 k-points, 9,216-point k-mesh for the optics, 184 bands): 6.4 min on 16 vCPUs (AMD EPYC).", "r²SCAN single point with independent-particle optics (8 atoms, 144 k-points, 9,216-point k-mesh for the optics, 92 bands): 57 s on 16 vCPUs (AMD EPYC).", "r²SCAN single point with independent-particle optics (8 atoms, 192 k-points, 48-point k-mesh for the optics, 92 bands, k·p interpolation between the k-points): 35 s on 4 vCPUs (AMD EPYC).", "Together these used 2.1 vCPU-hours."]}}